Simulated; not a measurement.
{"formula": "TiWB", "space_group": "Fmmm", "property": "optical response and colour of a metal", "method": {"name": "r²SCAN", "program": "dft", "known_error": "In our tests on 21 metals, its reflectance near 633 nm missed the measured one by 4 percentage points in the median, but by 19 to 28 in copper, TiN and AuAl₂, and in an earlier test by 38 in VN."}, "notes": ["The spectrum is that of independent particles, without local fields or spin–orbit coupling. The free electrons' damping isn't calculated, but taken as 0.1 eV. The transitions between bands are smeared by 0.1 eV, and their lifetimes, which would smooth peaks and dips, are left out.", "A reflectance is a flat surface's at normal incidence, and the colour is that of its mirror reflection in daylight. They and ε are means over polarisations. The film is free-standing and has that mean ε, and the sunlight is AM1.5G. The sphere is far smaller than the wavelength, and a value for a range is a mean over photon energy.", "The lowest plasmon is taken as the first energy at which ε₁ rises through zero with an ε₂ under 2, or under 5 if that zero is sharp. The strongest peak of energy loss can lie far higher. Over 8 eV ε₁ often grazes zero, so the plasmon can be many eV wide, and another zero could have counted. Its energy hasn't been tested against measurement."], "structure": {"cell": {"a": 4.666, "b": 7.786, "c": 8.068}, "sites": [["Ti", "8h", 0, 0.1688, 0], ["W", "8i", 0, 0, 0.3363], ["B", "8f", 0.25, 0.25, 0.25]], "relaxed_in": "r²SCAN", "starting_structure": "a calculated one from the Alexandria database"}, "values": {"unscreened_plasma_energy_of_free_electrons_eV": 4.3, "least_unscreened_plasma_energy_over_polarisations_eV": 3.32, "polarisation_of_plasmon_and_onset": "along a", "lowest_plasmon_eV": 22.91, "interband_onset_eV": null, "reflectance_percent": {"450 nm": 52, "550 nm": 55, "633 nm": 52, "650 nm": 52}, "permittivity_at_633_nm": {"ε1": 8.2, "ε2": 24}, "interband_ε2": {"0.5 eV": 42, "0.75 eV": 32, "1 eV": 31, "1.25 eV": 28, "1.5 eV": 24, "2 eV": 24, "3 eV": 19, "5 eV": 12}, "colour_CIELAB": {"L*": 78, "a*": -2, "b*": 2, "C*": 3}, "sunlight_absorbed_by_an_opaque_piece_percent": 44, "daylight_through_a_10_nm_film_percent": 18, "width_of_hyperbolic_range_eV": 0.0, "absorption_of_a_small_sphere_in_water_um2_per_um3": {"400 to 700 nm": 11, "700 to 1350 nm": 4.6}, "mean_interband_ε2_from_800_to_2500_nm": 30}, "ground_state": {"method": "r²SCAN", "program": "dft", "energy_above_hull_meV_per_atom": 80, "magnetic_order": "none"}, "notes_on_the_results": {"notes": ["The free electrons' plasma energy is 4.30 eV (5.4 along a, 3.3 along b and 3.9 along c). The plasmon is given for light polarised along a, where the crystal conducts best. That polarisation's ε₁ first rises through zero at 0.95 eV, but with an ε₂ of 38 that is too damped to count as a plasmon. The lowest zero that is sharp, or has little loss, is the plasmon at 22.91 eV.", "For light polarised along a, the ε₂ of the transitions between bands is already over 1 at 0.3 eV, the lowest energy that is looked at, so no onset is given. A clear window, in which it stays under 1 just above the plasmon, is looked for only where the plasmon lies under 5 eV.", "At 633 nm, depending on the polarisation, it reflects 49% along a, 55% along b and 53% along c, a contrast of 6 points.", "The absorption of a small sphere of it in water has no strong, clear peak between 0.5 and 5 eV, but rises to 40 μm² per μm³ by 5 eV. The sphere's plasmon needs ε₁ near −3.5 and a small ε₂.", "From 3.26 eV to 5.05 eV, ε₁ is negative for one polarisation and positive for another, and that is the widest of several such stretches. But to count as hyperbolic it has to be larger in size than ε₂ in both, and no such range is 0.05 eV wide. Within that stretch it comes nearest at 4.35 eV, where ε is 0.89 + 12i along a, −2.7 + 12i along b and 2.1 + 9.7i along c.", "The remaining notes are on the crystal's structure and ground state.", "Another structure of this formula, one from Alexandria in space group Cmcm, lies 73 meV per atom below the crystal."]}, "run_times": {"this_property": ["r²SCAN single point with independent-particle optics (6 atoms, 864 k-points, 75 bands, k·p interpolation between the k-points): 63 s on 4 vCPUs (AMD EPYC)."]}}